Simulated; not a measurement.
{"material": "amorphous SiO₂/largely crystalline HfO₂ with an oxide layer of 50% Mo and 50% Pr", "family": "dipole layers between amorphous silica and largely crystalline hafnia", "design": {"dopant": "Pr", "codopant": "Mo", "share": 50}, "added_cations_1e14_per_cm2": {"Mo": 3.63, "Pr": 3.63}, "method": "Learned potentials made this structure. NEP89 quenched the two films, and PET-MAD relaxed them, and then, with every mass set to 25 u, melted the middle of the stack at 5000 K, held it at 3200 K for 4.5 ps, cooled it to 1400 K in 9 ps and then to 100 K, and relaxed it. r²SCAN in our DFT code at 500 eV (PAW, Γ point, dipole correction) then relaxed it for up to 12 steps, towards 0.12 eV/Å. Atoms tagged 0 stayed where the potentials put them, and those tagged 2 moved as one body. The undoped stacks' and crystalline oxides' values were calculated beforehand in our DFT code, with the same PAW files. A threshold shift is the vacuum step of a blank, which is the same stack with a layer of HfO₂, less this stack's. The learned potential is poor for open 4f shells, so it melted La in place of Pr, and only the DFT relaxation tells the two apart. There Pr is trivalent, with its 4f electrons held in the core, so their levels are left out of the gap.", "check_against_measurements": "This method missed its check: for six elements, differences between mean shifts were 0.32 V off, where 0.25 was allowed and predicting no change gives 0.44. That supports a large change's direction, and not its size. The other quantities are unchecked. No measured shift was compared for Mo. No measured shift was compared for Pr.", "limits": "There is no silicon channel, gate metal or fixed charge, and the layer was put at the interface by hand. The potentials have no explicit long-range electrostatics. PET-MAD's energies favour large dipoles more than r²SCAN's do, so it probably exaggerates differences between layers. The slab's free faces can set its gap. The melt's height is fixed by an assumed volume for each oxide, which the added thickness mostly repeats.", "note": "This is one small glass. Its step scatters from glass to glass by 0.6 to 1.2 V, depending on the layer, so only the mean of many is a prediction. A state's shares are as our DFT code divides it among the atoms, and another division would give other shares.", "caution": "Some of these results are doubtful; see the notes after them.", "zero_of_the_shifts": "The blank only adds HfO₂ to HfO₂, which should shift nothing, yet its vacuum step lies 0.26 ± 0.05 V from that of the stack with no layer, for an unknown cause. So the zero of these shifts is unsure by about that much, and those from the blank were mostly more negative than the measured ones.", "threshold_shift_of_all_cells_V": {"mean": -0.447, "standard_error": 0.077, "cells": 127, "mean_from_the_stack_with_no_layer": -0.185}, "r2SCAN": {"vacuum_step_hafnia_less_silica_eV": -1.503, "slab_gap_eV": 3.205, "highest_filled_state_shares": {"O": 0.94, "Si": 0.03, "Hf": 0.0, "Pr": 0.01, "Mo": 0.01}, "lowest_empty_state_shares": {"O": 0.42, "Si": 0.01, "Hf": 0.0, "Pr": 0.03, "Mo": 0.54}, "threshold_shift_V": 0.729, "largest_force_left_eV_per_angstrom": 0.124, "dopants": {"Mo": {"effective_coordination_number": 3.8, "oxygen_bond_angstrom": 1.766, "share_of_its_oxygens_on_Si": 0.19, "share_of_its_oxygens_on_Hf": 0.19}, "Pr": {"effective_coordination_number": 6.25, "oxygen_bond_angstrom": 2.447, "share_of_its_oxygens_on_Si": 0.05, "share_of_its_oxygens_on_Hf": 0.62}}, "Si_O_Si_bridges": 46, "oxygens_on_one_Si": 4, "O_O_bonds": 0}, "structure_from_the_learned_potentials": {"cell_angstrom": [10.5, 10.5, 30.0], "elements": "O O O O O O Si O O O O Si O Si O O O O O O Si Si O O O Si O O Si Si O O Si O O O Si Si O O O Si O Si O Si O O O O O Si Si Si O O Si Si O Si O Si O Si O O O Si O O O Si O O O Hf O O O Hf Hf Hf O O O Hf Hf O O O O O O O O O O O Hf O O Hf O Hf O Hf O O Hf Hf O O Hf O O Hf Hf Hf O O O O O Hf Hf Hf O O O O O O Hf O O O Hf Hf O O Hf Hf O O Pr Mo Mo O Pr O O Pr O O O O Pr O O O Mo O O O O O O O O Mo", "tags": "10001101011011010100010001101011110100110100101110011000110110110010001012112222121121221212222111111221211221212112211222212111121221121112221211111111111111111111111111", "positions_angstrom": [[0.212, 5.412, 12.403], [0.661, 9.747, 8.139], [6.392, 0.08, 5.874], [7.056, 6.276, 7.764], [8.872, 0.834, 11.561], [6.629, 4.533, 9.758], [3.548, 4.322, 8.386], [1.661, 10.358, 13.507], [1.014, 5.761, 5.516], [1.75, 9.469, 10.805], [6.211, 7.833, 12.592], [2.032, 4.522, 5.815], [3.994, 6.55, 11.814], [6.44, 9.42, 9.878], [0.21, 8.219, 6.021], [8.836, 2.203, 9.464], [8.786, 9.761, 6.864], [3.635, 5.34, 9.615], [6.623, 9.384, 8.288], [3.448, 2.837, 9.033], [7.683, 5.137, 8.695], [4.744, 7.977, 11.825], [4.848, 4.446, 7.416], [6.923, 8.059, 5.939], [3.56, 4.6, 5.163], [10.333, 6.023, 9.433], [4.967, 4.161, 11.672], [0.083, 6.417, 7.927], [1.528, 10.303, 9.443], [8.781, 2.547, 7.888], [5.134, 8.574, 10.349], [2.415, 4.284, 11.729], [2.042, 9.255, 12.421], [3.669, 8.956, 12.522], [0.452, 0.403, 5.761], [10.498, 2.9, 11.618], [10.4, 6.648, 6.317], [6.131, 1.59, 6.441], [0.61, 4.66, 9.853], [9.007, 7.27, 12.301], [1.228, 3.154, 5.366], [0.828, 4.271, 11.426], [7.602, 1.926, 7.001], [0.953, 1.858, 6.327], [0.342, 7.174, 10.435], [5.069, 4.354, 5.81], [8.753, 5.842, 9.69], [7.712, 8.796, 10.698], [7.328, 5.107, 12.432], [2.431, 1.623, 6.936], [10.278, 2.245, 7.381], [9.878, 1.749, 10.65], [7.268, 1.153, 11.604], [3.51, 1.493, 8.129], [5.62, 2.829, 5.49], [5.017, 1.381, 7.595], [7.753, 8.253, 12.224], [6.537, 4.186, 11.346], [8.871, 6.285, 5.831], [3.726, 5.078, 11.218], [0.648, 1.07, 9.947], [7.275, 6.494, 6.172], [6.412, 0.464, 10.408], [0.071, 6.992, 12.031], [2.263, 4.556, 7.427], [8.531, 4.134, 7.756], [7.134, 2.733, 11.57], [10.399, 9.663, 6.693], [6.222, 5.468, 5.417], [3.064, 0.186, 8.938], [1.138, 7.916, 12.784], [7.186, 9.444, 6.753], [0.411, 1.36, 21.142], [3.951, 10.147, 24.825], [3.935, 6.626, 21.113], [9.389, 8.08, 20.649], [9.187, 2.5, 22.823], [7.447, 7.707, 24.779], [7.453, 10.149, 24.827], [5.698, 3.748, 24.407], [3.946, 5.266, 19.459], [7.45, 1.089, 23.302], [5.555, 1.414, 19.182], [9.062, 6.462, 19.434], [3.948, 2.454, 24.774], [0.506, 0.111, 19.238], [3.953, 6.334, 23.301], [9.2, 10.47, 23.013], [2.141, 1.375, 19.288], [3.948, 4.897, 24.833], [7.435, 1.378, 21.156], [2.193, 2.494, 22.822], [0.453, 4.894, 24.837], [9.195, 7.748, 22.822], [5.702, 10.471, 23.01], [2.12, 4.062, 19.154], [6.076, 5.144, 14.985], [5.866, 6.402, 19.461], [2.171, 2.706, 20.745], [3.807, 4.464, 17.301], [2.251, 6.534, 19.21], [5.703, 8.999, 24.399], [5.696, 2.497, 22.819], [5.297, 2.482, 17.331], [7.448, 4.898, 24.837], [9.183, 2.625, 20.709], [3.92, 1.037, 17.336], [0.443, 2.452, 24.778], [9.197, 3.748, 24.412], [5.512, 8.068, 20.611], [5.702, 5.218, 23.017], [3.942, 1.367, 21.148], [7.45, 6.337, 23.307], [0.425, 3.883, 21.062], [3.844, 9.208, 20.956], [2.204, 8.996, 24.4], [0.454, 6.331, 23.304], [5.77, 2.68, 20.735], [5.394, 9.253, 18.978], [2.209, 7.743, 22.815], [7.443, 2.455, 24.78], [3.957, 7.704, 24.773], [9.201, 5.222, 23.025], [2.216, 8.031, 20.616], [3.95, 1.085, 23.3], [0.478, 5.24, 19.601], [0.478, 6.647, 21.139], [7.933, 5.32, 17.214], [2.217, 9.352, 18.939], [0.458, 7.702, 24.771], [9.346, 3.92, 19.048], [2.202, 5.216, 23.014], [9.201, 9.0, 24.405], [9.268, 1.336, 19.141], [9.493, 9.047, 18.831], [0.451, 10.143, 24.83], [7.453, 5.104, 19.075], [3.837, 0.143, 19.351], [7.452, 3.942, 20.821], [2.198, 10.468, 23.011], [0.449, 1.084, 23.304], [2.199, 3.747, 24.407], [9.384, 0.968, 14.958], [5.703, 7.746, 22.815], [2.022, 0.457, 15.721], [2.086, 4.572, 16.645], [9.002, 9.783, 14.968], [7.183, 1.859, 17.176], [9.333, 7.127, 16.991], [0.38, 0.603, 17.249], [2.245, 5.541, 15.285], [9.363, 2.644, 16.933], [6.564, 0.734, 13.023], [7.951, 9.362, 16.33], [4.39, 10.372, 14.87], [0.531, 5.34, 17.398], [7.415, 10.411, 18.709], [5.698, 3.905, 18.87], [8.448, 6.67, 14.849], [1.534, 2.98, 16.092], [7.621, 5.174, 14.315], [10.428, 8.85, 15.365], [7.455, 8.604, 20.761], [8.207, 9.337, 13.38], [3.78, 1.763, 12.986], [5.236, 2.486, 15.246], [8.534, 3.772, 14.856], [4.006, 3.893, 20.88], [0.53, 9.21, 20.887], [5.025, 1.217, 13.987]]}, "structure_after_r2SCAN": {"cell_angstrom": [10.5, 10.5, 30.0], "elements": "O O O O O O Si O O O O Si O Si O O O O O O Si Si O O O Si O O Si Si O O Si O O O Si Si O O O Si O Si O Si O O O O O Si Si Si O O Si Si O Si O Si O Si O O O Si O O O Si O O O Hf O O O Hf Hf Hf O O O Hf Hf O O O O O O O O O O O Hf O O Hf O Hf O Hf O O Hf Hf O O Hf O O Hf Hf Hf O O O O O Hf Hf Hf O O O O O O Hf O O O Hf Hf O O Hf Hf O O Pr Mo Mo O Pr O O Pr O O O O Pr O O O Mo O O O O O O O O Mo", "tags": "10001101011011010100010001101011110100110100101110011000110110110010001012112222121121221212222111111221211221212112211222212111121221121112221211111111111111111111111111", "positions_angstrom": [[0.171, 5.337, 12.374], [0.661, 9.747, 8.139], [6.392, 0.08, 5.874], [7.056, 6.276, 7.764], [8.834, 0.771, 11.549], [6.607, 4.537, 9.737], [3.548, 4.322, 8.386], [1.541, 10.314, 13.336], [1.014, 5.761, 5.516], [1.736, 9.356, 10.727], [6.155, 7.729, 12.527], [2.032, 4.522, 5.815], [3.964, 6.435, 11.842], [6.409, 9.305, 9.872], [0.21, 8.219, 6.021], [8.831, 2.15, 9.446], [8.786, 9.761, 6.864], [3.593, 5.333, 9.618], [6.623, 9.384, 8.288], [3.448, 2.837, 9.033], [7.683, 5.137, 8.695], [4.691, 7.87, 11.77], [4.848, 4.446, 7.416], [6.923, 8.059, 5.939], [3.56, 4.6, 5.163], [10.329, 5.982, 9.423], [4.899, 4.016, 11.59], [0.083, 6.417, 7.927], [1.533, 10.28, 9.432], [8.781, 2.547, 7.888], [5.089, 8.441, 10.282], [2.366, 4.192, 11.707], [2.007, 9.169, 12.337], [3.627, 8.87, 12.447], [0.452, 0.403, 5.761], [10.444, 2.842, 11.618], [10.4, 6.648, 6.317], [6.131, 1.59, 6.441], [0.576, 4.598, 9.827], [9.003, 7.208, 12.319], [1.228, 3.154, 5.366], [0.782, 4.2, 11.4], [7.602, 1.926, 7.001], [0.953, 1.858, 6.327], [0.343, 7.112, 10.437], [5.069, 4.354, 5.81], [8.75, 5.823, 9.693], [7.682, 8.592, 10.602], [7.162, 5.055, 12.439], [2.431, 1.623, 6.936], [10.278, 2.245, 7.381], [9.846, 1.686, 10.647], [7.235, 1.1, 11.65], [3.51, 1.493, 8.129], [5.62, 2.829, 5.49], [5.017, 1.381, 7.595], [7.702, 8.107, 12.147], [6.475, 4.114, 11.301], [8.871, 6.285, 5.831], [3.677, 4.987, 11.208], [0.642, 1.02, 9.979], [7.275, 6.494, 6.172], [6.372, 0.296, 10.534], [0.058, 6.917, 12.025], [2.263, 4.556, 7.427], [8.531, 4.134, 7.756], [7.117, 2.673, 11.46], [10.399, 9.663, 6.693], [6.222, 5.468, 5.417], [3.064, 0.186, 8.938], [1.149, 7.824, 12.763], [7.186, 9.444, 6.753], [-0.063, 1.255, 20.817], [3.467, 10.029, 24.495], [3.45, 6.525, 20.792], [8.908, 7.97, 20.346], [8.703, 2.383, 22.493], [6.963, 7.589, 24.449], [6.969, 10.032, 24.497], [5.214, 3.63, 24.077], [3.47, 5.183, 19.122], [6.966, 0.972, 22.972], [5.114, 1.303, 18.879], [8.564, 6.363, 19.122], [3.465, 2.336, 24.444], [0.046, 0.003, 18.958], [3.469, 6.217, 22.971], [8.716, 10.353, 22.683], [1.679, 1.273, 18.965], [3.464, 4.78, 24.503], [6.965, 1.276, 20.832], [1.709, 2.376, 22.492], [-0.031, 4.776, 24.507], [8.711, 7.63, 22.492], [5.218, 10.354, 22.68], [1.62, 3.959, 18.84], [5.585, 5.059, 14.794], [5.398, 6.279, 19.175], [1.694, 2.606, 20.414], [3.282, 4.591, 17.004], [1.767, 6.438, 18.902], [5.219, 8.882, 24.069], [5.212, 2.38, 22.489], [4.901, 2.348, 17.007], [6.964, 4.781, 24.507], [8.693, 2.536, 20.376], [3.489, 0.924, 17.057], [-0.041, 2.334, 24.448], [8.713, 3.631, 24.082], [5.044, 7.962, 20.287], [5.218, 5.101, 22.687], [3.467, 1.264, 20.826], [6.966, 6.22, 22.977], [-0.081, 3.778, 20.731], [3.378, 9.102, 20.663], [1.72, 8.879, 24.07], [-0.03, 6.214, 22.975], [5.306, 2.588, 20.406], [4.923, 9.141, 18.665], [1.725, 7.626, 22.485], [6.959, 2.338, 24.45], [3.473, 7.587, 24.443], [8.718, 5.104, 22.695], [1.744, 7.926, 20.308], [3.466, 0.968, 22.97], [-0.013, 5.137, 19.277], [-0.011, 6.534, 20.815], [7.388, 5.378, 16.831], [1.755, 9.247, 18.654], [-0.025, 7.585, 24.442], [8.856, 3.833, 18.674], [1.718, 5.098, 22.685], [8.717, 8.883, 24.075], [8.806, 1.234, 18.83], [9.027, 8.941, 18.534], [-0.033, 10.026, 24.5], [6.98, 5.015, 18.678], [3.384, 0.034, 19.062], [6.974, 3.85, 20.464], [1.714, 10.35, 22.681], [-0.035, 0.966, 22.974], [1.715, 3.63, 24.077], [9.276, 0.96, 14.646], [5.219, 7.629, 22.485], [1.71, 0.497, 15.504], [1.593, 4.555, 16.323], [8.8, 9.795, 14.785], [6.735, 1.696, 16.814], [8.92, 7.157, 16.75], [-0.072, 0.451, 16.967], [1.742, 5.388, 14.877], [9.02, 2.439, 16.644], [6.536, 0.842, 13.12], [7.672, 9.428, 16.114], [4.14, 10.34, 14.651], [0.062, 5.353, 17.069], [6.954, 10.303, 18.388], [5.233, 3.801, 18.483], [7.95, 6.766, 14.682], [1.074, 2.892, 15.894], [7.208, 5.164, 14.345], [10.148, 8.749, 15.166], [6.979, 8.516, 20.435], [8.055, 9.322, 13.199], [3.743, 1.465, 12.474], [4.59, 2.51, 14.97], [8.158, 3.748, 14.81], [3.542, 3.785, 20.52], [0.048, 9.1, 20.598], [4.787, 1.165, 13.758]]}, "notes_on_the_results": {"known_limit": "Where our DFT code holds a lanthanide's 4f shell in the core, it uses pslibrary's PAW files with an added f projector. That projector was set by agreement with VASP, so a repeat in VASP isn't wholly independent. "}, "run_times": ["melt and quench of 2 cells with the learned potential PET-MAD, 64 runs (170 atoms): 4,188 to 8,327 s each on 4 vCPUs (AMD EPYC).", "r²SCAN relaxation in our DFT code, 128 runs (170 atoms): 178 to 1,289 s each on 16 vCPUs (AMD EPYC, Intel Xeon).", "HSE06 single point in our DFT code, 4 runs (170 atoms): 519 to 1,327 s each on 16 vCPUs (AMD EPYC, Intel Xeon)."]}